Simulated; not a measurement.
{"formula": "CaTiWO6", "space_group": "P-31c", "property": "Seebeck coefficient against doping and temperature", "of": {"carriers": "holes"}, "method": {"name": "Boltzmann equation at a constant relaxation time, on HSE06's bands with spin–orbit coupling, as our own script fitted them to its levels and r²SCAN's", "program": "The DFT code and BoltzTraP2 26.3.1", "known_error": "In our only tests with gaps over 1 eV in r²SCAN, on three oxides and TiCoSb, whose gaps reach 2.2 eV, it fell short of all 14 measured coefficients, typically by a third. Our checks add no k-points between the lines that a note describes, so a value can occasionally be off by several times what they show, above all where many bands cross near an edge, as in a supercell."}, "notes": ["Each mass is that of one parabolic band with as many holes and the same conductivity or Seebeck coefficient.", "The values without an axis are for grains of all orientations side by side.", "While one sign of carrier conducts, the coefficient depends on how the relaxation time changes with energy, and not on its length. The second set of values has scattering in proportion to the density of states, which in doped crystals missed measurements by more, nearly always falling short, and sometimes had the wrong sign.", "Doping only moves the Fermi level in the static crystal's bands, which is crude at 10²¹ per cm³. Phonon drag and polarons are left out, and whether the crystal can be so doped or so heated isn't calculated.", "The remaining notes are on the crystal's structure and ground state.", "In a wide-gap oxide of Ti, V, Nb, Ta, Mo or W, the gap in r²SCAN is typically 0 to 15% below the measured edge of absorption, by our tests."], "caution": "Some of these results are doubtful; see the notes after them.", "values": {"net_doping_per_cm3": [1e+18, 1e+19, 1e+20, 1e+21], "seebeck_coefficient_microvolt_per_K": {"300 K": [737, 539, 342, 156], "600 K": [814, 616, 418, 223], "900 K": [861, 662, 464, 268]}, "seebeck_coefficient_with_scattering_by_density_of_states_microvolt_per_K": {"300 K": [680, 482, 287, 112], "600 K": [770, 572, 374, 181], "900 K": [822, 624, 425, 230]}, "seebeck_coefficient_by_axis_microvolt_per_K": {"a": {"300 K": [728, 529, 333, 147], "600 K": [815, 617, 419, 227], "900 K": [874, 676, 478, 284]}, "c": {"300 K": [749, 551, 354, 166], "600 K": [813, 614, 416, 218], "900 K": [843, 644, 446, 247]}}, "conductivity_over_relaxation_time_1e18_per_ohm_m_s": {"300 K": [0.0093, 0.093, 0.92, 8.1], "600 K": [0.0062, 0.062, 0.62, 5.7], "900 K": [0.0046, 0.046, 0.46, 4.4]}, "conductivity_over_relaxation_time_by_axis_1e18_per_ohm_m_s": {"a": {"300 K": [0.008, 0.08, 0.79, 6.7], "600 K": [0.0051, 0.051, 0.51, 4.7], "900 K": [0.0039, 0.039, 0.39, 3.7]}, "c": {"300 K": [0.012, 0.12, 1.2, 11], "600 K": [0.0085, 0.085, 0.84, 7.9], "900 K": [0.006, 0.06, 0.6, 5.7]}}, "fermi_level_below_the_valence_band_top_eV": {"300 K": [-0.16, -0.1, -0.04, 0.03], "600 K": [-0.39, -0.27, -0.15, -0.02], "900 K": [-0.63, -0.45, -0.27, -0.09]}, "conductivity_mass_in_electron_masses": {"300 K": [3.0, 3.0, 3.1, 3.5], "600 K": [4.5, 4.5, 4.6, 4.9], "900 K": [6.1, 6.1, 6.1, 6.4]}, "seebeck_mass_in_electron_masses": {"300 K": [6.6, 6.6, 6.6, 6.4], "600 K": [6.0, 6.0, 6.0, 5.8], "900 K": [5.7, 5.7, 5.7, 5.6]}, "highest_power_factor_over_relaxation_time_1e10_W_per_m_K2_s": {"300 K": 20, "600 K": 28, "900 K": 31}, "doping_at_that_power_factor_per_cm3": {"300 K": 8e+20, "600 K": 1e+21, "900 K": 1e+21}, "seebeck_coefficient_at_that_power_factor_microvolt_per_K": {"300 K": 170, "600 K": 223, "900 K": 268}, "gap_of_these_bands_eV": 4.81}, "structure": {"cell": {"a": 5.125, "c": 9.985}, "sites": [["Ca", "2b", 0, 0, 0], ["Ti", "2c", "1/3", "2/3", 0.25], ["W", "2d", "2/3", "1/3", 0.25], ["O", "12i", 0.0057, 0.3752, 0.6435]], "relaxed_in": "r²SCAN", "starting_structure": "a calculated one from the Alexandria database"}, "ground_state": {"method": "r²SCAN", "program": "dft", "energy_above_hull_meV_per_atom": 52, "magnetic_order": "none"}, "notes_on_the_results": {"notes": ["The bands are r²SCAN's, corrected by a fit to HSE06's own levels at 38 k-points. Near the edges the fit misses a point that is left out of it by about 3 meV, on average.", "The bands have a gap of 4.81 eV, against a gap of 3.68 eV in r²SCAN with spin–orbit coupling.", "Within 0.3 eV of their top, the valence bands have maxima at a point near k = (0.36, 0, 0) (6 valleys), at Γ (one valley, 0.11 eV lower), at Γ (one valley, 0.14 eV lower), at a point near k = (0.67, −0.33, 0.14) (2 valleys, 0.14 eV lower) and further off at other points. Here k is in the reciprocal axes of the conventional cell. Valleys with a barrier of under 15 meV between them count as one. Where two bands cross, the interpolation can make the crossing look like a valley.", "The sums count the calculated bands' states within 1.2 eV of the band edges, with BoltzTraP2's limit on the Fermi function's argument (fd._FD_XMAX) set to 60. For the second set, our script finds the mean squared velocity at each energy in bins of 0.005 meV, on up to eight randomly shifted k-meshes.", "BoltzTraP2 interpolated the bands from 264 k-points that symmetry leaves distinct, and misses further points near the edges by about 1 meV. The crystal's lattice planes lie up to 10.0 Å apart, so each k-point near a band edge was put on a line of 16 across the zone, at right angles to those planes. As a check, the sums were repeated with lines of half as many, and with a Fourier series that is smoother from one line to the next, each time with other random shifts. That changes the given tables of Seebeck coefficients and conductivities by 2% or less, with a coefficient's size taken as at least 86 μV/K and at most 500.", "The highest power factor is sought among the dopings of 10¹⁷ to 10²¹ per cm³ that give the coefficient the carriers' own sign, and leave the Fermi level within 0.5 eV of the gap. At 600 and 900 K it is still rising at one of those limits."]}, "run_times": {"this_property": ["r²SCAN+SOC single point with band energies, 3 runs (18 atoms, 48 k-points): from 15 s (bands at 8 k-points) to 31 s (bands at 66 k-points) on 16 vCPUs (AMD EPYC), summing to 65 s.", "Gaussian-process model of a hybrid's correction to the bands, 3 runs: 1 to 2 s each on 4 vCPUs (AMD EPYC), summing to 5 s.", "HSE06+SOC single point with band energies, 4 runs (18 atoms, 32 k-points, light settings): from 64 s (bands at 6 k-points) to 79 s (bands at 9 k-points) on 32 vCPUs (AMD EPYC), summing to 4.6 min.", "r²SCAN+SOC single point with band energies, 3 runs (18 atoms, 48 k-points, bands at 67 k-points): 49 to 92 s each on 16 vCPUs (Intel Xeon), summing to 3.2 min.", "BoltzTraP2, band interpolation and Boltzmann transport, 3 runs (18 atoms, 25 bands): from 50 s to 62 s (both of those: 264 irreducible k-points) on 4 vCPUs (AMD EPYC), summing to 2.9 min.", "BoltzTraP2, band interpolation and search for valleys (18 atoms, 25 bands, 69 irreducible k-points): 3 s on 4 vCPUs (AMD EPYC).", "Together these used 3.8 vCPU-hours."]}}